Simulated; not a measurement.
{"material": "amorphous SiO₂/largely crystalline HfO₂ with an oxide layer of 50% Ce and 50% Po", "family": "dipole layers between amorphous silica and largely crystalline hafnia", "design": {"dopant": "Ce", "codopant": "Po", "share": 50}, "added_cations_1e14_per_cm2": {"Ce": 3.63, "Po": 3.63}, "method": "Learned potentials made this structure. NEP89 quenched the two films, and PET-MAD relaxed them, and then, with every mass set to 25 u, melted the middle of the stack at 5000 K, held it at 3200 K for 4.5 ps, cooled it to 1400 K in 9 ps and then to 100 K, and relaxed it. r²SCAN at 500 eV (PAW, Γ point, dipole correction) then relaxed it for up to 12 steps, towards 0.12 eV/Å. Atoms tagged 0 stayed where the potentials put them, and those tagged 2 moved as one body. The undoped stacks' and crystalline oxides' values were calculated beforehand in the DFT code, with the same PAW files. A threshold shift is the vacuum step of a blank, which is the same stack with a layer of HfO₂, less this stack's.", "check_against_measurements": "This method missed its check: for six elements, differences between mean shifts were 0.32 V off, where 0.25 was allowed and predicting no change gives 0.44. That supports a large change's direction, and not its size. The other quantities are unchecked. No measured shift was compared for Ce. No measured shift was compared for Po.", "limits": "There is no silicon channel, gate metal or fixed charge, and the layer was put at the interface by hand. The potentials have no explicit long-range electrostatics. PET-MAD's energies favour large dipoles more than r²SCAN's do, so it probably exaggerates differences between layers. The slab's free faces can set its gap. The melt's height is fixed by an assumed volume for each oxide, which the added thickness mostly repeats.", "note": "This is one small glass. Its step scatters from glass to glass by 0.6 to 1.2 V, depending on the layer, so only the mean of many is a prediction. A state's shares are as the DFT code divides it among the atoms, and another division would give other shares.", "zero_of_the_shifts": "The blank only adds HfO₂ to HfO₂, which should shift nothing, yet its vacuum step lies 0.26 ± 0.05 V from that of the stack with no layer, for an unknown cause. So the zero of these shifts is unsure by about that much, and those from the blank were mostly more negative than the measured ones.", "threshold_shift_of_all_cells_V": {"mean": -0.741, "standard_error": 0.06, "cells": 122, "mean_from_the_stack_with_no_layer": -0.474}, "r2SCAN": {"vacuum_step_hafnia_less_silica_eV": -0.695, "slab_gap_eV": 1.745, "highest_filled_state_shares": {"O": 0.95, "Si": 0.0, "Hf": 0.05, "Ce": 0.0, "Po": 0.0}, "lowest_empty_state_shares": {"O": 0.02, "Si": 0.0, "Hf": 0.0, "Ce": 0.98, "Po": 0.0}, "threshold_shift_V": -1.16, "largest_force_left_eV_per_angstrom": 0.081, "dopants": {"Ce": {"effective_coordination_number": 4.58, "oxygen_bond_angstrom": 2.2, "share_of_its_oxygens_on_Si": 0.65, "share_of_its_oxygens_on_Hf": 0.12}, "Po": {"effective_coordination_number": 3.75, "oxygen_bond_angstrom": 2.087, "share_of_its_oxygens_on_Si": 0.44, "share_of_its_oxygens_on_Hf": 0.44}}, "Si_O_Si_bridges": 39, "oxygens_on_one_Si": 19, "O_O_bonds": 0}, "structure_from_the_learned_potentials": {"cell_angstrom": [10.5, 10.5, 30.0], "elements": "O O O O O O O O O O Si O O Si O Si O Si Si Si O O Si O Si Si O O O O O O O O O Si Si Si Si O O O O Si Si Si Si O O O O O O Si O Si Si Si O Si Si O O O Si O O O O O O O Hf O O Hf O O O Hf Hf O Hf O Hf Hf Hf Hf O Hf O O Hf O O O Hf Hf Hf O O O O O O O O O O O O Hf Hf O Hf Hf O O O Hf O O Hf O O O O O Hf O O O O O O Hf O O Hf O O O O Hf O O Ce O O Po O Po Po O Po O O O O Ce O O Ce O O O Ce O", "tags": "000000101001100110010111001110000001011111110011010100101011101010111111111211222211112211212122112222211112221211221211111121212122122122112222111111111111111111111111", "positions_angstrom": [[5.554, 1.892, 6.392], [6.562, 4.452, 5.884], [10.26, 9.547, 7.829], [0.335, 1.472, 8.948], [4.855, 10.169, 7.756], [3.696, 0.195, 5.416], [9.477, 2.335, 11.081], [0.95, 10.071, 5.503], [10.312, 7.697, 10.022], [6.982, 8.707, 7.857], [5.445, 3.518, 6.686], [2.196, 4.986, 15.654], [6.41, 9.411, 18.887], [2.313, 3.588, 6.32], [0.058, 5.784, 8.095], [3.563, 6.912, 9.67], [2.352, 6.1, 12.838], [0.138, 5.9, 6.48], [1.889, 1.726, 8.552], [9.9, 8.587, 16.44], [4.656, 7.613, 8.662], [3.88, 5.312, 9.933], [2.579, 7.724, 12.49], [7.817, 3.312, 9.429], [2.177, 0.62, 5.876], [10.296, 10.442, 9.158], [6.303, 0.657, 14.866], [0.513, 9.931, 10.483], [9.421, 2.229, 13.723], [8.821, 9.131, 5.799], [3.919, 3.954, 6.228], [5.776, 3.847, 8.276], [0.394, 7.495, 6.131], [2.238, 0.575, 7.484], [6.264, 9.827, 5.616], [8.241, 1.892, 10.139], [7.304, 8.705, 6.244], [3.767, 10.36, 17.208], [0.682, 6.512, 9.412], [2.414, 3.646, 11.935], [6.962, 1.343, 11.04], [6.729, 5.438, 10.49], [2.153, 7.002, 8.892], [6.004, 0.04, 11.336], [7.601, 5.665, 6.326], [6.919, 4.729, 9.08], [7.547, 8.044, 12.805], [6.62, 6.711, 12.728], [7.612, 5.646, 7.949], [3.44, 7.696, 11.079], [9.173, 5.46, 5.88], [4.86, 1.097, 17.531], [2.057, 3.175, 7.867], [10.387, 9.056, 6.287], [8.709, 0.479, 9.395], [5.102, 0.3, 6.272], [6.717, 5.198, 12.136], [5.566, 8.991, 8.622], [0.945, 5.422, 10.607], [10.243, 8.657, 11.47], [9.304, 3.872, 13.644], [7.103, 7.134, 5.789], [3.391, 8.63, 13.534], [1.957, 2.213, 5.453], [1.434, 5.0, 12.08], [1.336, 4.87, 5.97], [5.715, 9.612, 10.069], [9.638, 9.938, 15.498], [4.722, 0.668, 12.068], [0.206, 4.319, 12.871], [2.694, 1.822, 9.96], [6.802, 9.48, 12.304], [4.61, 3.126, 18.814], [4.743, 4.461, 20.474], [8.391, 6.899, 20.828], [1.325, 7.242, 23.052], [4.87, 1.749, 20.802], [8.345, 4.412, 20.631], [8.325, 5.876, 24.528], [10.075, 4.577, 24.157], [4.828, 1.992, 23.055], [4.828, 5.873, 24.524], [10.099, 5.562, 20.393], [8.417, 1.732, 20.874], [1.325, 2.997, 19.292], [8.098, 8.243, 19.293], [6.573, 9.825, 24.154], [6.578, 4.58, 24.155], [1.314, 1.707, 20.964], [6.477, 0.364, 20.48], [6.574, 8.353, 22.762], [2.883, 4.269, 18.856], [1.324, 1.991, 23.056], [1.312, 6.978, 20.909], [1.324, 8.682, 24.577], [8.323, 0.624, 24.531], [4.802, 8.125, 19.334], [10.077, 0.109, 20.569], [10.073, 9.827, 24.155], [3.076, 3.102, 22.77], [10.076, 3.103, 22.769], [8.322, 8.682, 24.574], [4.829, 3.433, 24.581], [3.243, 9.611, 18.58], [3.108, 7.043, 18.946], [4.765, 6.954, 20.958], [6.599, 3.92, 18.903], [4.822, 0.623, 24.527], [10.075, 8.352, 22.765], [3.075, 8.354, 22.765], [9.707, 10.091, 12.413], [8.325, 7.241, 23.049], [2.996, 5.609, 20.441], [6.962, 1.369, 18.812], [4.824, 7.241, 23.05], [3.076, 4.577, 24.157], [9.987, 8.857, 19.594], [1.326, 5.872, 24.525], [10.028, 4.044, 18.85], [6.57, 5.402, 20.423], [4.683, 3.781, 16.925], [6.454, 6.87, 19.021], [1.337, 8.214, 19.064], [2.96, 1.756, 18.956], [8.326, 3.434, 24.581], [8.131, 9.721, 20.747], [10.072, 5.824, 22.569], [8.728, 2.017, 17.003], [8.325, 1.99, 23.056], [0.139, 6.519, 18.63], [1.325, 3.43, 24.584], [3.068, 0.575, 22.57], [10.287, 7.151, 15.82], [3.075, 5.826, 22.57], [10.071, 0.574, 22.571], [3.103, 0.434, 20.465], [4.825, 8.681, 24.578], [6.572, 0.575, 22.57], [8.316, 2.88, 19.151], [4.738, 9.65, 20.7], [1.322, 0.622, 24.529], [6.577, 5.825, 22.567], [6.578, 3.104, 22.767], [3.074, 9.828, 24.155], [10.353, 1.297, 18.913], [1.885, 0.687, 13.2], [8.303, 0.198, 13.906], [1.274, 4.431, 20.763], [0.696, 9.092, 17.328], [4.106, 3.45, 10.806], [8.004, 4.421, 12.769], [0.082, 1.223, 16.807], [4.029, 4.303, 15.116], [2.734, 0.247, 16.069], [6.65, 0.128, 16.93], [1.074, 3.011, 17.142], [1.045, 8.19, 12.319], [5.334, 4.353, 12.392], [8.856, 7.809, 11.897], [3.85, 0.246, 14.09], [1.509, 9.703, 20.521], [7.889, 8.564, 14.276], [0.685, 1.544, 11.941], [3.706, 2.456, 14.457], [4.932, 9.334, 16.604], [9.385, 4.49, 15.123], [0.289, 5.21, 16.584], [8.539, 8.514, 17.352]]}, "structure_after_r2SCAN": {"cell_angstrom": [10.5, 10.5, 30.0], "elements": "O O O O O O O O O O Si O O Si O Si O Si Si Si O O Si O Si Si O O O O O O O O O Si Si Si Si O O O O Si Si Si Si O O O O O O Si O Si Si Si O Si Si O O O Si O O O O O O O Hf O O Hf O O O Hf Hf O Hf O Hf Hf Hf Hf O Hf O O Hf O O O Hf Hf Hf O O O O O O O O O O O O Hf Hf O Hf Hf O O O Hf O O Hf O O O O O Hf O O O O O O Hf O O Hf O O O O Hf O O Ce O O Po O Po Po O Po O O O O Ce O O Ce O O O Ce O", "tags": "000000101001100110010111001110000001011111110011010100101011101010111111111211222211112211212122112222211112221211221211111121212122122122112222111111111111111111111111", "positions_angstrom": [[5.554, 1.892, 6.392], [6.562, 4.452, 5.884], [10.26, 9.547, 7.829], [0.335, 1.472, 8.948], [4.855, 10.169, 7.756], [3.696, 0.195, 5.416], [9.431, 2.308, 11.138], [0.95, 10.071, 5.503], [10.294, 7.68, 10.028], [6.982, 8.707, 7.857], [5.445, 3.518, 6.686], [2.215, 4.985, 15.703], [6.444, 9.392, 18.965], [2.313, 3.588, 6.32], [0.058, 5.784, 8.095], [3.564, 6.91, 9.667], [2.356, 6.09, 12.852], [0.138, 5.9, 6.48], [1.889, 1.726, 8.552], [9.9, 8.592, 16.501], [4.656, 7.613, 8.662], [3.896, 5.305, 9.904], [2.592, 7.711, 12.498], [7.828, 3.308, 9.412], [2.177, 0.62, 5.876], [10.296, 10.442, 9.158], [6.35, 0.607, 14.96], [0.511, 9.916, 10.477], [9.456, 2.225, 13.774], [8.821, 9.131, 5.799], [3.919, 3.954, 6.228], [5.776, 3.847, 8.276], [0.394, 7.495, 6.131], [2.238, 0.575, 7.484], [6.264, 9.827, 5.616], [8.234, 1.89, 10.139], [7.304, 8.705, 6.244], [3.804, 10.304, 17.272], [0.679, 6.502, 9.42], [2.423, 3.655, 11.93], [6.922, 1.345, 10.991], [6.742, 5.407, 10.506], [2.145, 7.012, 8.907], [6.011, 0.024, 11.341], [7.601, 5.665, 6.326], [6.919, 4.729, 9.08], [7.554, 8.034, 12.822], [6.625, 6.698, 12.732], [7.612, 5.646, 7.949], [3.454, 7.67, 11.089], [9.173, 5.46, 5.88], [4.878, 1.052, 17.588], [2.057, 3.175, 7.867], [10.387, 9.056, 6.287], [8.714, 0.48, 9.398], [5.102, 0.3, 6.272], [6.725, 5.179, 12.156], [5.566, 8.991, 8.622], [0.952, 5.411, 10.613], [10.243, 8.641, 11.477], [9.32, 3.864, 13.678], [7.103, 7.134, 5.789], [3.382, 8.629, 13.542], [1.957, 2.213, 5.453], [1.433, 4.995, 12.093], [1.336, 4.87, 5.97], [5.713, 9.59, 10.079], [9.611, 9.95, 15.58], [4.746, 0.632, 12.113], [0.197, 4.338, 12.886], [2.709, 1.83, 9.947], [6.846, 9.482, 12.3], [4.623, 3.11, 18.907], [4.754, 4.448, 20.545], [8.414, 6.881, 20.892], [1.348, 7.227, 23.118], [4.896, 1.734, 20.849], [8.356, 4.391, 20.712], [8.348, 5.861, 24.594], [10.098, 4.562, 24.223], [4.85, 1.978, 23.121], [4.85, 5.858, 24.59], [10.113, 5.539, 20.47], [8.457, 1.714, 20.93], [1.34, 2.986, 19.356], [8.126, 8.231, 19.376], [6.596, 9.81, 24.22], [6.601, 4.565, 24.221], [1.324, 1.692, 21.019], [6.495, 0.339, 20.549], [6.597, 8.338, 22.828], [2.893, 4.259, 18.928], [1.347, 1.976, 23.122], [1.323, 6.963, 20.957], [1.347, 8.667, 24.643], [8.346, 0.609, 24.597], [4.824, 8.108, 19.387], [10.1, 0.107, 20.637], [10.096, 9.812, 24.221], [3.099, 3.088, 22.836], [10.098, 3.088, 22.835], [8.345, 8.668, 24.64], [4.852, 3.418, 24.647], [3.244, 9.603, 18.649], [3.124, 7.03, 19.006], [4.788, 6.94, 21.012], [6.615, 3.912, 18.986], [4.845, 0.609, 24.593], [10.098, 8.338, 22.831], [3.098, 8.339, 22.831], [9.728, 10.067, 12.421], [8.348, 7.226, 23.116], [3.01, 5.6, 20.51], [6.983, 1.35, 18.873], [4.847, 7.226, 23.116], [3.099, 4.562, 24.223], [10.007, 8.864, 19.653], [1.349, 5.857, 24.591], [10.036, 4.024, 18.925], [6.582, 5.394, 20.497], [4.726, 3.772, 17.008], [6.477, 6.853, 19.083], [1.352, 8.212, 19.136], [2.972, 1.745, 19.023], [8.349, 3.419, 24.647], [8.151, 9.702, 20.827], [10.095, 5.809, 22.635], [8.728, 1.994, 17.055], [8.348, 1.975, 23.123], [0.138, 6.504, 18.686], [1.347, 3.416, 24.65], [3.09, 0.56, 22.636], [10.262, 7.159, 15.852], [3.098, 5.811, 22.636], [10.094, 0.56, 22.638], [3.117, 0.422, 20.534], [4.848, 8.666, 24.644], [6.595, 0.56, 22.636], [8.321, 2.872, 19.231], [4.751, 9.636, 20.755], [1.345, 0.608, 24.595], [6.6, 5.81, 22.633], [6.601, 3.089, 22.834], [3.096, 9.813, 24.221], [10.388, 1.257, 18.943], [1.902, 0.748, 13.257], [8.304, 0.192, 13.945], [1.286, 4.411, 20.831], [0.711, 9.053, 17.38], [4.1, 3.489, 10.819], [8.0, 4.4, 12.817], [0.082, 1.259, 16.842], [4.04, 4.29, 15.232], [2.776, 0.189, 16.124], [6.664, 0.085, 17.025], [1.071, 3.008, 17.184], [1.062, 8.177, 12.301], [5.34, 4.337, 12.39], [8.869, 7.786, 11.926], [3.856, 0.254, 14.139], [1.53, 9.688, 20.592], [7.868, 8.543, 14.3], [0.675, 1.48, 11.94], [3.749, 2.467, 14.53], [4.962, 9.245, 16.729], [9.404, 4.47, 15.163], [0.293, 5.227, 16.643], [8.541, 8.522, 17.418]]}, "run_times": ["melt and quench of 2 cells with the learned potential PET-MAD, 64 runs (168 atoms): 2,161 to 6,933 s each on 4 vCPUs (AMD EPYC, Intel Xeon).", "r²SCAN relaxation, 127 runs (168 atoms): 713 to 6,654 s each on 16 vCPUs (AMD EPYC, Intel Xeon).", "HSE06 single point, 4 runs (168 atoms): 959 to 1,657 s each on 16 vCPUs (AMD EPYC, Intel Xeon).", "r²SCAN relaxation, with no result as it passed its time limit: 21,604 s on 16 vCPUs (Intel Xeon)."]}